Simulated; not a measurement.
{"formula": "NaMnFe2(PO4)3", "space_group": "C2/c", "property": "electric field gradients and quadrupole couplings", "method": {"name": "r²SCAN+U (U = 1.7 eV on Mn and 2.5 eV on Fe)", "program": "dft", "known_error": "In our tests on 74 crystals, none a known magnet or with a U, 83 quadrupole couplings lay typically 10% from the measured ones, but small ones can be far off, and in four salts with nearly degenerate d orbitals Fe's Mössbauer splittings were mostly 1.6 to 3 times too large."}, "notes": ["The gradients are for atoms at rest. Vzz is the tensor's principal value of largest size. A coupling is the size of eQVzz/h, for the isotope's tabulated quadrupole moment Q (Stone, IAEA, INDC(NDS)-0833, 2021). A site's number counts its element's sites in the structure's order.", "The gradients are those of the magnetic state, whose order, uneven filling of the orbitals or slight distortion can give a site a gradient or an asymmetry that the structure's symmetry forbids. Where it makes a site's atoms differ, the largest is given. An NQR line leaves out the hyperfine field of that order, which would split it.", "The remaining notes are on the crystal's structure and ground state.", "In our tests on oxides, the gap in r²SCAN with a U missed measured ones by 0.5 eV on average, and was about as often too wide as too narrow.", "r²SCAN+U can choose the wrong magnetic order, or give one to a crystal that really has none."], "caution": "Some of these results are doubtful; see the notes after them.", "structure": {"cell": {"a": 12.009, "b": 12.541, "c": 6.404, "beta": 114.04}, "sites": [["Na", "4a", 0, 0, 0], ["Mn", "4e", 0, 0.2402, 0.25], ["Fe", "8f", 0.2186, 0.3484, 0.1262], ["P", "4e", 0, 0.7848, 0.25], ["P", "8f", 0.2442, 0.391, 0.6305], ["O", "8f", 0.0469, 0.2852, 0.9674], ["O", "8f", 0.1004, 0.1403, 0.7442], ["O", "8f", 0.1203, 0.1035, 0.3151], ["O", "8f", 0.1732, 0.3356, 0.3965], ["O", "8f", 0.1913, 0.4977, 0.1247], ["O", "8f", 0.2255, 0.322, 0.8168]], "relaxed_in": "r²SCAN+U (U = 1.7 eV on Mn and 2.5 eV on Fe)", "starting_structure": "a calculated one from the Open Quantum Materials Database"}, "values": {"sites": {"Na": {"Vzz_1e21_V_per_m2": 1.72, "asymmetry": 0.25, "isotope": "23Na", "quadrupole_coupling_size_MHz": 4.33, "highest_NQR_line_MHz": 2.19}, "Mn": {"Vzz_1e21_V_per_m2": -2.95, "asymmetry": 0.82, "isotope": "55Mn", "quadrupole_coupling_size_MHz": 23.5, "highest_NQR_line_MHz": 6.41}, "Fe": {"Vzz_1e21_V_per_m2": 2.43, "asymmetry": 0.25}, "P1": {"Vzz_1e21_V_per_m2": -0.57, "asymmetry": 0.09}, "P2": {"Vzz_1e21_V_per_m2": -1.75, "asymmetry": 0.7}, "O1": {"Vzz_1e21_V_per_m2": 8.83, "asymmetry": 0.56, "isotope": "17O", "quadrupole_coupling_size_MHz": 5.47, "highest_NQR_line_MHz": 1.56}, "O2": {"Vzz_1e21_V_per_m2": 9.46, "asymmetry": 0.22, "isotope": "17O", "quadrupole_coupling_size_MHz": 5.86, "highest_NQR_line_MHz": 1.74}, "O3": {"Vzz_1e21_V_per_m2": 8.21, "asymmetry": 0.18, "isotope": "17O", "quadrupole_coupling_size_MHz": 5.08, "highest_NQR_line_MHz": 1.52}, "O4": {"Vzz_1e21_V_per_m2": 9.15, "asymmetry": 0.78, "isotope": "17O", "quadrupole_coupling_size_MHz": 5.66, "highest_NQR_line_MHz": 1.55}, "O5": {"Vzz_1e21_V_per_m2": 9.91, "asymmetry": 0.07, "isotope": "17O", "quadrupole_coupling_size_MHz": 6.13, "highest_NQR_line_MHz": 1.84}, "O6": {"Vzz_1e21_V_per_m2": 9.86, "asymmetry": 0.71, "isotope": "17O", "quadrupole_coupling_size_MHz": 6.1, "highest_NQR_line_MHz": 1.69}}}, "ground_state": {"method": "r²SCAN+U", "program": "dft", "energy_above_hull_meV_per_atom": 0, "magnetic_order": "antiferromagnetic"}, "notes_on_the_results": {"notes": ["Where the asymmetry is near 1, Vzz's sign and axis say little."]}, "run_times": {"this_property": ["r²SCAN+U single point with electric field gradients (76 atoms, 48 k-points, spin-polarised): 3.6 min on 16 vCPUs (AMD EPYC)."]}}